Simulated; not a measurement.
{"formula": "KHg2RhBr8", "space_group": "P-1", "property": "electric field gradients and quadrupole couplings", "method": {"name": "r²SCAN+rVV10", "program": "dft", "known_error": "These runs use's own PAW data, which differ from the ground state's."}, "notes": ["The gradients are for atoms at rest. Vzz is the tensor's principal value of largest size. A coupling is the size of eQVzz/h, for the isotope's tabulated quadrupole moment Q (Stone, IAEA, INDC(NDS)-0833, 2021). A site's number counts its element's sites in the structure's order.", "Spin–orbit coupling is left out, which can move the gradients at and beside Hg. In our tests it moved some heavy elements' by next to nothing, and Bi's in Bi₂Se₃ by over half.", "We haven't compared a gradient at Hg with measurement, so the known error doesn't cover it.", "The remaining notes are on the crystal's structure and ground state.", "In our tests on compounds of Rh, Ir, Pd, Pt or Au with oxygen or a halogen, the gap in r²SCAN+rVV10 was typically 30 to 50% narrower than HSE06's, which may itself be too wide."], "caution": "Some of these results are doubtful; see the notes after them.", "structure": {"cell": {"a": 6.639, "b": 6.689, "c": 8.595, "alpha": 70.12, "beta": 82.09, "gamma": 79.86}, "sites": [["K", "1a", 0, 0, 0], ["Hg", "2i", 0.5019, 0.5686, 0.2247], ["Rh", "1g", 0, 0.5, 0.5], ["Br", "2i", 0.0708, 0.5162, 0.7736], ["Br", "2i", 0.1666, 0.8273, 0.3584], ["Br", "2i", 0.3364, 0.2762, 0.4889], ["Br", "2i", 0.4723, 0.8002, 0.9136]], "relaxed_in": "r²SCAN+rVV10", "starting_structure": "a calculated one from the Alexandria database"}, "values": {"sites": {"K": {"Vzz_1e21_V_per_m2": -1.62, "asymmetry": 0.96, "isotope": "39K", "quadrupole_coupling_size_MHz": 2.36, "highest_NQR_line_MHz": 1.35}, "Hg": {"Vzz_1e21_V_per_m2": -21.2, "asymmetry": 0.85, "Vzz_axis": "at 14° to its shortest bond (to Br)", "isotope": "201Hg", "quadrupole_coupling_size_MHz": 199, "highest_NQR_line_MHz": 111}, "Rh": {"Vzz_1e21_V_per_m2": -2.47, "asymmetry": 0.24}, "Br1": {"Vzz_1e21_V_per_m2": 31.7, "asymmetry": 0.99, "isotope": "79Br", "quadrupole_coupling_size_MHz": 237, "highest_NQR_line_MHz": 136}, "Br2": {"Vzz_1e21_V_per_m2": 34.2, "asymmetry": 0.7, "isotope": "79Br", "quadrupole_coupling_size_MHz": 255, "highest_NQR_line_MHz": 137}, "Br3": {"Vzz_1e21_V_per_m2": -33.8, "asymmetry": 0.6, "isotope": "79Br", "quadrupole_coupling_size_MHz": 252, "highest_NQR_line_MHz": 133}, "Br4": {"Vzz_1e21_V_per_m2": 32.6, "asymmetry": 0.22, "isotope": "79Br", "quadrupole_coupling_size_MHz": 244, "highest_NQR_line_MHz": 123}}}, "ground_state": {"method": "r²SCAN+rVV10", "program": "dft", "energy_above_hull_meV_per_atom": 33, "magnetic_order": "none"}, "notes_on_the_results": {"notes": ["Where the asymmetry is near 1, Vzz's sign and axis say little.", "The remaining notes are on the crystal's structure and ground state.", "The crystal's relaxation moved far from the starting structure."]}, "run_times": {"this_property": ["r²SCAN+rVV10 single point with electric field gradients (12 atoms, 144 k-points): 84 s on 4 vCPUs (Intel Xeon)."]}}